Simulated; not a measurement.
{"formula": "PrRu2Ge2", "space_group": "I4/mmm", "property": "electron–phonon coupling and superconductivity", "method": {"name": "Harmonic phonons and their coupling to the electrons by linear response in r²SCAN, without spin–orbit coupling, and then the isotropic Eliashberg equations, with an assumed μ* of 0.13, the conventional value (arXiv:cond-mat/9604124), which we take at the phonons' root mean square energy", "program": "our DFT code", "known_error": "In our tests on 39 superconductors it gave 0.3 to 5.5 times the measured transition temperature, and typically 1.3 times, on 20 its λ was typically 1.5 times the value inferred from experiment, and a few metals that hardly superconduct, or don't, got transitions of up to 12 K, but no crystal in those tests has 4f moments."}, "notes": ["The mesh of phonons stands for a supercell 12 Å wide. The electrons' smearing of 0.4 eV, with which the phonons were calculated, can hide a weak charge-density wave. For the sums over the Fermi surface, the phonons and their coupling were interpolated onto a much denser mesh.", "The 4f moments of Pr, which would break the pairs and could remove any transition, are left out.", "A transition temperature of zero means that none was found down to 0.1 K.", "The remaining notes are on the crystal's structure and ground state.", "Pr is calculated as trivalent, with its 4f electrons held in the core, so their moment and levels are left out. Its PAW file is pslibrary's, regenerated with an added f projector that was set by agreement with VASP."], "values": {"electron_phonon_coupling_lambda": 0.27, "lambda_by_the_element_that_moves": {"Pr": 0.08, "Ru": 0.1, "Ge": 0.09}, "three_lowest_branches_share_of_lambda_percent": 33, "most_strongly_coupled_share_of_the_zone_that_gives_half_of_lambda_percent": 42, "superconducting_temperature_without_4f_moments_K": 0.0, "superconducting_temperature_at_other_mu_star_without_4f_moments_K": {"0.10": 0, "0.16": 0}, "superconducting_temperature_anisotropic_without_4f_moments_K": 0.0, "sommerfeld_coefficient_with_phonon_enhancement_mJ_per_K2_per_mol_of_formula_units": 6.0, "states_of_both_spins_at_fermi_level_per_eV_per_atom": 0.4, "plasma_energy_eV": 4.4, "root_mean_square_fermi_speed_1e6_m_per_s": 0.59, "coupling_weighted_logarithmic_mean_phonon_energy_meV": 16, "coupling_weighted_root_mean_square_phonon_energy_meV": 19, "lambda_times_mean_square_phonon_energy_meV2": 97, "phonon_energy_below_which_half_of_lambda_lies_meV": 14, "highest_phonon_energy_meV": 35}, "structure": {"cell": {"a": 4.285, "c": 10.066}, "sites": [["Pr", "2a", 0, 0, 0], ["Ru", "4d", 0, 0.5, 0.25], ["Ge", "4e", 0, 0, 0.3648]], "relaxed_in": "r²SCAN", "starting_structure": "a calculated one from the Materials Project"}, "ground_state": {"method": "r²SCAN", "program": "our DFT code", "energy_above_hull_meV_per_atom": 0, "magnetic_order_without_4f_moments": "none"}, "notes_on_the_results": {"notes": ["With an eighth of the points on the mesh for the Fermi surface, λ comes out within 1%. The full mesh's density of states is within 3% of the converged one. The phonons' own mesh wasn't refined. At q = (0.5, 0, 0.5) in the reciprocal axes of the cell that is given, where a distortion would double the primitive cell, the phonons are merely interpolated, so an instability there could be missed."]}, "run_times": {"this_property": ["Our DFT code, r²SCAN single point, 2 runs (5 atoms): 7 s (128 k-points) and 11 s (972 k-points) on 4 vCPUs (Intel Xeon).", "Our DFT code, r²SCAN relaxation (5 atoms, 400 k-points, 2 steps): 14 s on 4 vCPUs (Intel Xeon).", "Our DFT code, r²SCAN DFPT electron–phonon coupling with its ground state, Boltzmann resistivity and Eliashberg equations (5 atoms, 432 k-points, 16-point q-mesh, 8,192-point fine k- and q-mesh): 55 min on 16 vCPUs (Intel Xeon).", "Together these used 15 vCPU-hours."]}}